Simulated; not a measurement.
{"formula": "Rb3Np(PO4)2", "space_group": "P-3m1", "property": "Bader charges", "method": {"name": "r²SCAN+U (U = 1 eV on Np), with Bader's analysis of the density", "program": "our DFT code", "known_error": "In our tests on over 100 crystals, our DFT code's and VASP's mean charges of an element differed by 0.01 e in the median, and by about 0.3 e at most, in perchlorates, where our DFT code's match a calculation with all the electrons."}, "notes": ["A Bader charge is not an oxidation state: in a salt it's usually smaller, and in an alloy it also counts how the atoms share the space.", "Our own script averages the atoms' charges, and gives any maximum of the density on a bond between two like atoms of a non-metal or metalloid to those atoms.", "The values leave out spin–orbit coupling.", "The remaining notes are on the crystal's structure and ground state.", "The ground state's moments on neptunium are the spins alone, without the orbital moments that spin–orbit coupling brings. The real moments on neptunium, and their order, may be quite different, or they may vanish.", "With spin–orbit coupling a gap in r²SCAN+U is usually too narrow, so it needn't be nearer the real one than the gap without.", "r²SCAN+U can choose the wrong magnetic order, or give one to a crystal that really has none."], "caution": "The crystal's structure or ground state is in some doubt; see the notes after the results.", "structure": {"cell": {"a": 5.881, "c": 8.019}, "sites": [["Rb", "1a", 0, 0, 0], ["Rb", "2d", "1/3", "2/3", 0.2642], ["Np", "1b", 0, 0, 0.5], ["P", "2d", "1/3", "2/3", 0.7394], ["O", "2d", "1/3", "2/3", 0.9275], ["O", "6i", 0.1904, 0.8096, 0.67]], "relaxed_in": "r²SCAN+U (U = 1 eV on Np)", "starting_structure": "a calculated one from the Alexandria database"}, "values": {"mean_charges_e": {"Rb": 0.88, "Np": 2.27, "P": 3.85, "O": -1.58}, "mean_basin_volumes_Å3": {"Rb": 25.8, "Np": 19.1, "P": 2.8, "O": 17.3}}, "ground_state": {"method": "r²SCAN+U", "program": "our DFT code", "energy_above_hull_meV_per_atom": 3, "magnetic_order": "antiferromagnetic", "kind_of_order_is_decided_in_this_method": false}, "notes_on_the_results": {"notes": ["The remaining notes are on the crystal's structure and ground state.", "The magnetic order is undecided, since the lowest states are too close to rank with confidence.", "The gap depends on the order: in r²SCAN+U and on the same k-points, another state, with a net moment of 4.0 μB per formula unit, has a gap that is 0.07 eV narrower."]}, "run_times": {"this_property": ["Our DFT code, r²SCAN+U single point with Bader charges (28 atoms, 120 k-points, spin-polarised): 87 s on 16 vCPUs (Intel Xeon)."]}}